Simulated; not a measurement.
{"formula": "Ti2Zn2Al7", "space_group": "C2/m", "property": "optical response and colour of a metal", "method": {"name": "r²SCAN", "program": "dft", "known_error": "In our tests on 21 metals, its reflectance near 633 nm missed the measured one by 4 percentage points in the median, but by 19 to 28 in copper, TiN and AuAl₂, and in an earlier test by 38 in VN."}, "notes": ["The spectrum is that of independent particles, without local fields or spin–orbit coupling. The free electrons' damping isn't calculated, but taken as 0.1 eV. The transitions between bands are smeared by 0.1 eV, and their lifetimes, which would smooth peaks and dips, are left out.", "A reflectance is a flat surface's at normal incidence, and the colour is that of its mirror reflection in daylight. They and ε are means over polarisations. The film is free-standing and has that mean ε, and the sunlight is AM1.5G. The sphere is far smaller than the wavelength, and a value for a range is a mean over photon energy. The dip is the lowest clear local minimum from 390 to 750 nm, and its place is only rough.", "The lowest plasmon is taken as the first energy at which ε₁ rises through zero with an ε₂ under 2, or under 5 if that zero is sharp. The strongest peak of energy loss can lie far higher. Over 8 eV ε₁ often grazes zero, so the plasmon can be many eV wide, and another zero could have counted. Its energy hasn't been tested against measurement."], "structure": {"cell": {"a": 6.769, "b": 8.51, "c": 6.497, "beta": 107.57}, "sites": [["Ti", "4i", 0.4063, 0, 0.6803], ["Zn", "4g", 0, 0.2815, 0], ["Al", "2c", 0, 0, 0.5], ["Al", "4i", 0.1956, 0, 0.9776], ["Al", "8j", 0.1953, 0.2873, 0.6691]], "relaxed_in": "r²SCAN", "starting_structure": "a calculated one from the Alexandria database"}, "values": {"unscreened_plasma_energy_of_free_electrons_eV": 4.25, "least_unscreened_plasma_energy_over_polarisations_eV": 3.04, "polarisation_of_plasmon_and_onset": "in the direction in which the crystal conducts best", "lowest_plasmon_eV": 15.88, "interband_onset_eV": null, "reflectance_percent": {"450 nm": 55, "550 nm": 56, "633 nm": 58, "650 nm": 58}, "permittivity_at_633_nm": {"ε1": 0.52, "ε2": 26}, "dip_in_reflectance": {"wavelength_nm": 400, "reflectance_percent": 52}, "interband_ε2": {"0.5 eV": 47, "0.75 eV": 45, "1 eV": 37, "1.25 eV": 33, "1.5 eV": 37, "2 eV": 25, "3 eV": 19, "5 eV": 10}, "colour_CIELAB": {"L*": 80, "a*": 1, "b*": 2, "C*": 2}, "sunlight_absorbed_by_an_opaque_piece_percent": 40, "daylight_through_a_10_nm_film_percent": 18, "width_of_hyperbolic_range_eV": 0.0, "absorption_of_a_small_sphere_in_water_um2_per_um3": {"400 to 700 nm": 12, "700 to 1350 nm": 4.0}, "mean_interband_ε2_from_800_to_2500_nm": 39}, "ground_state": {"method": "r²SCAN", "program": "dft", "energy_above_hull_meV_per_atom": 101, "magnetic_order": "none"}, "notes_on_the_results": {"notes": ["The free electrons' plasma energy is 4.25 eV (4.8 along b, 4.7 at 6° from a and 3.0 nearly perpendicular to the ab plane). The plasmon is given for light polarised in the direction in which the crystal conducts best. That polarisation's ε₁ first rises through zero at 1.23 eV, but with an ε₂ of 33 that is too damped to count as a plasmon. The lowest zero that is sharp, or has little loss, is the plasmon at 15.88 eV.", "For light polarised in the direction in which the crystal conducts best, the ε₂ of the transitions between bands is already over 1 at 0.3 eV, the lowest energy that is looked at, so no onset is given. A clear window, in which it stays under 1 just above the plasmon, is looked for only where the plasmon lies under 5 eV.", "At 633 nm, by axis, ε is −2.0 + 23i along b, 0.77 + 24i at 6° from c and 2.8 + 31i nearly perpendicular to the bc plane. Depending on the polarisation, the reflectance runs from 56 to 59%, a contrast of 4 points by the unrounded values.", "The absorption of a small sphere of it in water has no strong, clear peak between 0.5 and 5 eV, but rises to 35 μm² per μm³ by 5 eV. The sphere's plasmon needs ε₁ near −3.5 and a small ε₂.", "From 1.38 eV to 3.54 eV, ε₁ is negative for one polarisation and positive for another, and that is the widest of several such stretches. But to count as hyperbolic it has to be larger in size than ε₂ in both, and no such range is 0.05 eV wide. Within that stretch it comes nearest at 1.50 eV, where ε is −7.4 + 35i along b and 9.3 + 46i at 42° from a."]}, "run_times": {"this_property": ["r²SCAN single point with independent-particle optics (11 atoms, 360 k-points, 180-point k-mesh for the optics, 101 bands, k·p interpolation between the k-points): 19 s on 16 vCPUs (AMD EPYC)."]}}